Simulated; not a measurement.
{"formula": "MgAgIn2", "space_group": "I4/mmm", "property": "orbital make-up of the electronic states", "method": {"name": "r²SCAN, with Löwdin's projections of the states", "program": "our DFT code", "known_error": "In our tests on 61 crystals, our DFT code and VASP agreed within 0.05 eV on a centre and 1 point on a share nine times in ten, but another choice of orbitals often changes a share by 10 to 60% of itself, and typically moves a centre by 0.1 eV, or by 0.3 for an early metal's d and 0.7 for a metal's p."}, "notes": ["Our DFT code projects the states on free atoms' orbitals, made orthogonal by Löwdin's method, and our own script averages over energy, so counts and shares are approximate.", "A shell's centre is the mean energy of the middle 80% of its filled states, over all its element's atoms, and its marks are the means around their 10% and 90% points. Its count includes its share of the bonds, so a formally empty shell has one too.", "Energies are from the Fermi level, and states are counted down to −12 eV, or −17 for In 5s and In 5p. A shell may have gaps between its marks, so its centre is a mean and needn't be a level. Weight in a distant band can pull a mark far out, and the centre too.", "Densities of states are of both spins, and are converged to about 5%, except beside narrow peaks and in dips. Those at the Fermi level are averaged over about 0.1 eV, so beside a steep edge they take in its tail.", "The rest of the states lies in shells that aren't named, such as most elements' outer s, or in no orbital, as between the atoms. Most metals' empty p shells aren't projected on, so their neighbours' counts and shares take in part of that weight.", "These states are calculated without spin–orbit coupling, which would split In 5p."], "values": {"filled_shells": {"Ag 4d": {"electrons_per_atom": 9.8, "centre_eV": -5.38, "lower_mark_eV": -6.2, "upper_mark_eV": -4.5}, "In 5s": {"electrons_per_atom": 1.4, "centre_eV": -5.21, "lower_mark_eV": -8.6, "upper_mark_eV": -1.1}, "In 5p": {"electrons_per_atom": 2.4, "centre_eV": -3.27, "lower_mark_eV": -7.2, "upper_mark_eV": -0.6}}, "states_at_the_fermi_level_per_eV_per_atom": 0.3, "mean_states_per_eV_per_atom_in_ranges_from_the_fermi_level": {"−1.5 to 0 eV": 0.36, "−0.3 to 0 eV": 0.33, "0 to 0.3 eV": 0.32, "0 to 1.5 eV": 0.34}, "shares_at_the_fermi_level_percent": {"In 5p": 59, "In 5s": 18, "Ag 4d": 3, "the rest": 20}, "states_at_the_fermi_level_per_eV_per_atom_of_its_element": {"Ag 4d": 0.039, "In 5s": 0.11, "In 5p": 0.36}}, "structure": {"cell": {"a": 4.433, "c": 17.566}, "sites": [["Mg", "4e", 0, 0, 0.139], ["Ag", "4d", 0, 0.5, 0.25], ["In", "4c", 0, 0.5, 0], ["In", "4e", 0, 0, 0.3593]], "relaxed_in": "r²SCAN", "starting_structure": "a calculated one from the Alexandria database"}, "ground_state": {"method": "r²SCAN", "program": "our DFT code", "energy_above_hull_meV_per_atom": 24, "magnetic_order": "none"}, "notes_on_the_results": {"notes": ["Within 1.5 eV of the Fermi level the density of states, per eV and atom and averaged over about 0.1 eV, is highest (0.40) at +1.10 eV. Within 1.5 eV of the Fermi level it is lowest (0.30) at the Fermi level."]}, "run_times": {"this_property": ["Our DFT code, r²SCAN single point with density of states (8 atoms, 8×8×8 k-mesh, 15×15×15 k-mesh for the density of states): 17 s on 16 vCPUs (AMD EPYC)."]}}